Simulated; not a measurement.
{"formula": "YCd3P3", "space_group": "P6_3/mmc", "property": "refractive index and optical absorption", "method": {"name": "r²SCAN by independent particles, moved to HSE06's gap, without excitons, local fields, phonons or spin–orbit coupling", "program": "dft", "known_error": "In our tests on 54 crystals with direct gaps over 1.2 eV, it missed the refractive index measured below the gap by 3% on average, while Abbe numbers were about a quarter too high, and absorption near the edge was often only half the measured."}, "notes": ["The onsets share the error of HSE06's gap. In our tests on 150 semiconductors to which it gave 1 to 4 eV, HSE06 missed the measured gap by 0.3 eV on average, and was up to about 1 eV too narrow in ionic ones."], "caution": "Some of these results are doubtful; see the notes after them.", "values": {"refractive_index_at_long_wavelengths": 3.27, "electronic_permittivity": 10.7, "refractive_index_at_589_nm": 4.1, "refractive_index_at_589_nm_by_polarisation": {"across c": 4.09, "along c": 4.14}, "birefringence_at_long_wavelengths": 0.065, "birefringence_at_589_nm": 0.051, "abbe_number": null, "onset_of_direct_absorption_at_1_per_μm_eV": 1.8, "onset_above_band_gap_eV": 0.53, "onset_of_direct_absorption_at_10_per_μm_eV": 2.42, "direct_absorption_at_589_nm_per_μm": 4.2, "efficiency_of_an_ideal_solar_cell_0.5_μm_thick_by_direct_absorption_percent": 19.3}, "structure": {"cell": {"a": 4.234, "c": 20.951}, "sites": [["Y", "2a", 0, 0, 0], ["Cd", "2c", "1/3", "2/3", 0.25], ["Cd", "4f", "1/3", "2/3", 0.6261], ["P", "2d", "1/3", "2/3", 0.75], ["P", "4f", "1/3", "2/3", 0.0746]], "relaxed_in": "r²SCAN", "starting_structure": "a guess, made by putting other elements into another crystal's structure, and relaxing or resizing it with learned potentials"}, "ground_state": {"method": "r²SCAN", "program": "dft", "energy_above_hull_meV_per_atom": 23, "magnetic_order": "none"}, "notes_on_the_results": {"notes": ["Every transition is moved up by 0.34 eV, which makes the least direct gap 1.53 eV, as in HSE06. The band gap in HSE06 is 1.27 eV, and without phonons nothing is absorbed between the two.", "The transition across r²SCAN's least direct gap, at Γ, is allowed: its Kane energy 2|p|²/m is 1.73 eV, as a mean over polarisations (2.6 across c and 0.00 along c). That is summed over the 2 transitions within about 0.03 eV of the lowest.", "Some polarisation reaches 1 per μm at 1.76 eV, and at 2.06 eV all of them do, a spread of 0.30 eV. By axis, it is first reached at 1.76 eV across c and 2.06 eV along c.", "Up to 9 eV, the mean ε₂, smoothed by 0.1 eV, has peaks of 16 at 2.7 eV, 17 at 3.5 eV and 14 at 4.8 eV.", "Light of 589 nm lies above the direct gap, so the index there is the real part of a complex one, which we haven't tested and which can change fast with the wavelength. The mean index rises by 1.2249 from 656 to 486 nm, for an Abbe number of 2.5, which doesn't count, since the crystal absorbs at or near those wavelengths.", "Sunlight (AM1.5G) offers 36.7 mA/cm² above the band gap of 1.27 eV, of which a film 500 nm thick on a mirror, with no reflection at its front, absorbs 21.8 by direct transitions. With only the radiative loss of a perfect absorber with that gap, a film's efficiency would be 19.3%.", "The remaining notes are on the crystal's structure and ground state.", "At its size, the gap in r²SCAN is typically 20 to 40% too narrow, by our tests, and can be under half the real one."]}, "run_times": {"this_property": ["HSE06 single point with band energies (14 atoms, 98 k-points, bands at 2 k-points): 88 s on 16 vCPUs (Intel Xeon).", "r²SCAN single point with independent-particle optics (14 atoms, 162 k-points, 157 bands, k·p interpolation between the k-points): 2.0 min on 4 vCPUs (Intel Xeon).", "r²SCAN single point with independent-particle optics (14 atoms, 162 k-points, 1 k-point for the optics, 31 empty bands): 41 s on 4 vCPUs (Intel Xeon).", "Together these used 34 vCPU-minutes."]}}